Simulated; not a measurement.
{"formula": "La2CoGa", "space_group": "P2_1/m", "property": "electric field gradients and quadrupole couplings", "method": {"name": "r²SCAN", "program": "dft", "known_error": "In our tests on 74 crystals, none a known magnet or with a U, 83 quadrupole couplings lay typically 10% from the measured ones, but small ones can be far off, and in four salts with nearly degenerate d orbitals Fe's Mössbauer splittings were mostly 1.6 to 3 times too large."}, "notes": ["The gradients are for atoms at rest. Vzz is the tensor's principal value of largest size. A coupling is the size of eQVzz/h, for the isotope's tabulated quadrupole moment Q (Stone, IAEA, INDC(NDS)-0833, 2021). A site's number counts its element's sites in the structure's order.", "The gradients are those of the magnetic state, whose order, uneven filling of the orbitals or slight distortion can give a site a gradient or an asymmetry that the structure's symmetry forbids. Where it makes a site's atoms differ, the largest is given. An NQR line leaves out the hyperfine field of that order, which would split it.", "The remaining notes are on the crystal's structure and ground state.", "r²SCAN puts the magnetic metals Cr, Fe and Co too low in energy beside many of their compounds, so one that has been made can seem unstable, most of all where that element is among its competing phases.", "A non-collinear magnetic order, of which none was calculated, may be lower.", "r²SCAN can give a metal moments that are too large, or that the real one lacks, and can choose the wrong order."], "caution": "Some of these results are doubtful; see the notes after them.", "values": {"sites": {"La1": {"Vzz_1e21_V_per_m2": 8.62, "asymmetry": 0.69, "isotope": "139La", "quadrupole_coupling_size_MHz": 42.9, "highest_NQR_line_MHz": 8.74}, "La2": {"Vzz_1e21_V_per_m2": -8.83, "asymmetry": 0.97, "isotope": "139La", "quadrupole_coupling_size_MHz": 44.0, "highest_NQR_line_MHz": 8.46}, "Co": {"Vzz_1e21_V_per_m2": -5.78, "asymmetry": 0.33, "isotope": "59Co", "quadrupole_coupling_size_MHz": 58.7, "highest_NQR_line_MHz": 12.4}, "Ga": {"Vzz_1e21_V_per_m2": 4.34, "asymmetry": 0.61, "Vzz_axis": "along b", "isotope": "69Ga", "quadrupole_coupling_size_MHz": 17.9, "highest_NQR_line_MHz": 9.5}}}, "structure": {"cell": {"a": 6.252, "b": 3.753, "c": 9.106, "beta": 107.93}, "sites": [["La", "2e", 0.2044, 0.25, 0.4113], ["La", "2e", 0.7281, 0.25, 0.9427], ["Co", "2e", 0.1167, 0.25, 0.7903], ["Ga", "2e", 0.6681, 0.25, 0.2828]], "relaxed_in": "r²SCAN", "starting_structure": "a guess, made by putting other elements into a known structure and scaling its cell"}, "ground_state": {"method": "r²SCAN", "program": "dft", "energy_above_hull_meV_per_atom": 138, "magnetic_order": "antiferromagnetic"}, "notes_on_the_results": {"notes": ["By Löwdin's projections, Ga's p orbital along the axis of Vzz holds 0.72 electrons, and the two across it 0.83 each on average. These counts move charge from anions to cations, so they compare only between sites with like neighbours, and to about 0.03 electron. In our tests an imbalance of under 0.2 electron followed the gradient poorly.", "At La1, La2 and Co, a coarser mesh of k-points may change the gradient by up to a quarter, or by 0.04 × 10²¹ V/m² where it is small.", "Where the asymmetry is near 1, Vzz's sign and axis say little."]}, "run_times": {"this_property": ["r²SCAN single point with electric field gradients, 2 runs (16 atoms, spin-polarised): 92 s (216 k-points) and 2.4 min (480 k-points) on 16 vCPUs (AMD EPYC).", "r²SCAN single point (16 atoms, 216 k-points, spin-polarised): 1.7 min on 16 vCPUs (AMD EPYC).", "Together these used 90 vCPU-minutes."]}}